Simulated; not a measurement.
{"formula": "MgAu2O4", "space_group": "I4_1/a", "property": "Seebeck coefficient against doping and temperature", "of": {"carriers": "holes"}, "method": {"name": "Boltzmann equation at a constant relaxation time, on HSE06's bands with spin–orbit coupling, as our own script fitted them to its levels and r²SCAN's", "program": "The DFT code and BoltzTraP2 26.3.1", "known_error": "In our only tests with gaps over 1 eV in r²SCAN, on three oxides and TiCoSb, whose gaps reach 2.2 eV, it fell short of all 14 measured coefficients, typically by a third."}, "notes": ["BoltzTraP2 interpolated the bands from 393 k-points that symmetry leaves distinct, and misses further points near the edges by about 1 meV.", "Each mass is that of one parabolic band with as many holes and the same conductivity or Seebeck coefficient.", "While one sign of carrier conducts, the coefficient depends on how the relaxation time changes with energy, and not on its length. The second set of values has scattering in proportion to the density of states, which in doped crystals missed measurements by more, nearly always falling short, and sometimes had the wrong sign.", "Doping only moves the Fermi level in the static crystal's bands, which is crude at 10²¹ per cm³. Phonon drag and polarons are left out, and whether the crystal can be so doped or so heated isn't calculated.", "The remaining notes are on the crystal's structure and ground state.", "In our tests on compounds of Rh, Ir, Pd, Pt or Au with oxygen or a halogen, the gap in r²SCAN was typically 30 to 50% narrower than HSE06's, which may itself be too wide.", "With spin–orbit coupling a gap in r²SCAN is usually too narrow, so it needn't be nearer the real one than the gap without."], "caution": "Some of these results are doubtful; see the notes after them.", "structure": {"origin_choice": 2, "cell": {"a": 5.697, "c": 10.212}, "sites": [["Mg", "4a", 0, 0.25, 0.125], ["Au", "8d", 0, 0, 0.5], ["O", "16f", 0.1852, 0.0607, 0.3351]], "relaxed_in": "r²SCAN", "starting_structure": "a guess, made by putting other elements into another crystal's structure, and relaxing or resizing it with learned potentials"}, "values": {"net_doping_per_cm3": [1e+18, 1e+19, 1e+20, 1e+21], "seebeck_coefficient_microvolt_per_K": {"300 K": [587, 394, 236, 137], "600 K": [754, 556, 363, 181], "900 K": [795, 597, 399, 202]}, "seebeck_coefficient_with_scattering_by_density_of_states_microvolt_per_K": {"300 K": [462, 268, 102, 75], "600 K": [627, 430, 248, 146], "900 K": [732, 534, 342, 187]}, "seebeck_coefficient_by_axis_microvolt_per_K": {"a": {"300 K": [590, 397, 240, 139], "600 K": [757, 560, 366, 182], "900 K": [797, 599, 401, 203]}, "c": {"300 K": [539, 344, 169, 37], "600 K": [648, 450, 256, 79], "900 K": [701, 503, 306, 119]}}, "conductivity_over_relaxation_time_1e18_per_ohm_m_s": {"300 K": [0.028, 0.28, 2.7, 28], "600 K": [0.027, 0.27, 2.7, 27], "900 K": [0.027, 0.27, 2.7, 26]}, "conductivity_over_relaxation_time_by_axis_1e18_per_ohm_m_s": {"a": {"300 K": [0.04, 0.4, 3.9, 41], "600 K": [0.04, 0.4, 4.0, 40], "900 K": [0.039, 0.39, 3.9, 39]}, "c": {"300 K": [0.0049, 0.049, 0.43, 1.9], "600 K": [0.0024, 0.024, 0.22, 1.3], "900 K": [0.0015, 0.014, 0.14, 0.96]}}, "fermi_level_below_the_valence_band_top_eV": {"300 K": [-0.1, -0.04, 0.04, 0.14], "600 K": [-0.28, -0.16, -0.04, 0.11], "900 K": [-0.49, -0.31, -0.13, 0.07]}, "conductivity_mass_in_electron_masses": {"300 K": [1.0, 1.0, 1.0, 1.0], "600 K": [1.0, 1.0, 1.0, 1.0], "900 K": [1.1, 1.1, 1.1, 1.1]}, "seebeck_mass_in_electron_masses": {"300 K": [2.1, 2.1, 2.8, 5.4], "600 K": [3.8, 3.8, 3.9, 4.1], "900 K": [3.5, 3.5, 3.5, 3.3]}, "highest_power_factor_over_relaxation_time_1e10_W_per_m_K2_s": {"300 K": 52, "600 K": 89, "900 K": 110}, "doping_at_that_power_factor_per_cm3": {"300 K": 1e+21, "600 K": 1e+21, "900 K": 1e+21}, "seebeck_coefficient_at_that_power_factor_microvolt_per_K": {"300 K": 137, "600 K": 181, "900 K": 202}, "gap_of_these_bands_eV": 2.79}, "ground_state": {"method": "r²SCAN", "program": "dft", "energy_above_hull_meV_per_atom": 0, "magnetic_order": "none"}, "notes_on_the_results": {"notes": ["The bands are r²SCAN's, corrected by a fit to HSE06's own levels at 36 k-points. Near the edges the fit misses a point that is left out of it by about 3 meV, on average.", "The bands have a gap of 2.79 eV, against a gap of 1.71 eV in r²SCAN with spin–orbit coupling.", "Within 0.3 eV of their top, the valence bands have maxima at Γ (one valley) and at Γ (one valley, 0.18 eV lower).", "The values without an axis are for grains of all orientations side by side. It can conduct under 5% as well along c as it does at best, so the coefficient there is of little use.", "The highest power factor is sought among the dopings of 10¹⁷ to 10²¹ per cm³ that give the coefficient the carriers' own sign, and leave the Fermi level within 0.5 eV of the gap. At 300, 600 and 900 K it is still rising at one of those limits."]}, "run_times": {"this_property": ["r²SCAN+SOC single point with band energies, 8 runs (14 atoms, 4×4×4 k-mesh): from 8 s (bands at 6 k-points) to 34 s (bands at 88 k-points) on 16 vCPUs (Intel Xeon), summing to 3.1 min.", "Gaussian-process model of a hybrid's correction to the bands, 3 runs: 1 to 2 s each on 4 vCPUs (AMD EPYC), summing to 4 s.", "HSE06+SOC single point with band energies, 2 runs (14 atoms, 3×3×3 k-mesh, light settings): 1.7 min (bands at 12 k-points) and 2.1 min (bands at 18 k-points) on 16 vCPUs (Intel Xeon).", "BoltzTraP2, band interpolation and Boltzmann transport (14 atoms, 9 bands, 393 irreducible k-points): 7 s on 4 vCPUs (AMD EPYC).", "BoltzTraP2, band interpolation and search for valleys (14 atoms, 9 bands, 393 irreducible k-points): 3 s on 4 vCPUs (AMD EPYC).", "Together these used 1.9 vCPU-hours."]}}